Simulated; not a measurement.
{"material": "amorphous AlLaO₃ on GaN", "family": "amorphous insulators on GaN and silicon carbide", "design": {"channel": "GaN", "host": "Al", "guest": "La", "share": 0.5, "nitrogen": 0}, "what": "one periodic stack of amorphous AlLaO₃ and GaN(0001), with two interfaces", "formula": "Al22Ga120La22H18N120O75", "method": "Quenched from the melt with the learned potential PET-MAD, and partly relaxed in r²SCAN with the channel's inner planes held. The barriers use this stack's line-up, HSE06 edges for the channel, and dielectric-dependent PBE0 edges for the vibrating glass. The channel is two mirrored halves, whose backs are capped with hydrogen and face each other across a gap.", "check_against_measurements": {"summary": "Barriers for holes were compared with 18 photoemission values from three groups, mostly of simple oxides on GaN. A change of insulator within one group's values was 0.63 eV off, against 1.03 eV for predicting no change, but among the metal oxides alone it was hardly better than predicting no change. Barriers for electrons failed the same check (1.6 eV off, no better than no change), and oxynitrides, the interface's own dipole and the other properties are unchecked.", "properties": {"barrier for holes": {"bar": "missed, with an error in a change of 0.63 eV, where 0.5 was allowed and predicting no change gives 1.03", "least_change_taken_as_resolved": "0.65 eV"}}, "failed": {"barrier for electrons": "an error in a change of 1.63 eV, against a bar of 0.50 and 1.60 for predicting no change"}}, "known_limit": "Against 12 measured cases on GaN and SiC, ten of this method's conduction edges were within about 0.8 eV, as often high as low. MgO's was about 3 eV too low, and that of an oxide of Al and Ti 1.5 eV too high. So a change in the barrier for electrons between insulators was no better than predicting none.", "caveats": ["By our own rule, a cell is partly crystallised if its cations' strongest Bragg peak is over half a perfect crystal's. Glassy ones have 0.15 to 0.4 of it, and some lie between.", "The hybrid's gaps of these glasses can miss those of real films by about 2 eV either way. Silica's is 9.9 eV against a measured 8.9 (Afanas'ev and Stesmans, 2000), and MgO's barriers on GaN are 2.3 eV for holes and 0.1 for electrons, against a measured 1.2 and 2.8 (Supardan and colleagues, 2019)."], "against_photoemission": "This very pair wasn't compared. In the check's Al₂O₃ on GaN, the insulator's conduction edge over the channel's valence edge is 0.13 eV above the median of 3 series of measurements (whose values span 0.8 eV), and the barrier for holes is within 0.1 eV of the median of 2 series of measurements (whose values span 0.8 eV). In the check's Al₀.₆₄Ti₀.₃₆O₁.₆₈ on GaN, the insulator's conduction edge over the channel's valence edge is 1.55 eV above one group's measured value, and the barrier for holes is 0.66 eV above one group's measured value. In the check's La₂O₃ on GaN, the barrier for holes is 0.97 eV below one group's measured value. This design may miss by another amount.", "quench_ps": 13.8, "partly_crystallised": false, "strongest_bragg_peak_of_the_cations": 0.19, "barriers_ev": {"electrons": 2.191, "holes": 0.81}, "r2scan_gap_at_one_k_point_ev": 2.431, "largest_force_left_ev_angstrom": 0.085, "structure_from_learned_potential": {"lattice_angstrom": [[9.567, 5.524, 0.0], [-9.567, 5.524, 0.0], [0.0, 0.0, 46.96]], "sites_fractional": [["Ga", 0.9979, 0.4998, 0.5964], ["Ga", 0.1691, 0.8353, 0.597], ["Ga", 0.0003, 0.0009, 0.5957], ["Ga", 0.1683, 0.3301, 0.5941], ["Ga", 0.3276, 0.6614, 0.5973], ["Ga", 0.3337, 0.1677, 0.5955], ["Ga", 0.5002, 0.5019, 0.5969], ["Ga", 0.663, 0.8302, 0.5977], ["Ga", 0.5009, 0.0005, 0.5978], ["Ga", 0.6676, 0.3324, 0.5978], ["Ga", 0.8346, 0.6679, 0.5974], ["Ga", 0.8356, 0.164, 0.5988], ["N", 0.165, 0.6673, 0.5834], ["N", 0.3356, 0.0017, 0.5835], ["N", 0.1671, 0.1632, 0.5817], ["N", 0.334, 0.4997, 0.5829], ["N", 0.4953, 0.8311, 0.5845], ["N", 0.5024, 0.3362, 0.5837], ["N", 0.6671, 0.6655, 0.5841], ["N", 0.8304, 0.9966, 0.584], ["N", 0.67, 0.1657, 0.5845], ["N", 0.8308, 0.4998, 0.5841], ["N", 0.0005, 0.8333, 0.5835], ["N", 0.9999, 0.3316, 0.5838], ["Ga", 0.1666, 0.667, 0.542], ["Ga", 0.3337, 1.0, 0.5419], ["Ga", 0.1668, 0.1657, 0.5408], ["Ga", 0.3339, 0.5005, 0.5415], ["Ga", 0.4993, 0.8332, 0.5425], ["Ga", 0.5008, 0.3342, 0.542], ["Ga", 0.667, 0.6667, 0.5422], ["Ga", 0.8326, 0.9997, 0.5422], ["Ga", 0.6674, 0.1664, 0.5425], ["Ga", 0.8327, 0.5, 0.5422], ["Ga", 0.0002, 0.8332, 0.542], ["Ga", 0.9992, 0.3326, 0.542], ["N", 0.0, 0.5, 0.5285], ["N", 0.1667, 0.8333, 0.5285], ["N", 0.0, 0.0, 0.5285], ["N", 0.1667, 0.3333, 0.5285], ["N", 0.3333, 0.6667, 0.5285], ["N", 0.3333, 0.1667, 0.5285], ["N", 0.5, 0.5, 0.5285], ["N", 0.6667, 0.8333, 0.5285], ["N", 0.5, 0.0, 0.5285], ["N", 0.6667, 0.3333, 0.5285], ["N", 0.8333, 0.6667, 0.5285], ["N", 0.8333, 0.1667, 0.5285], ["Ga", 0.0, 0.5, 0.4869], ["Ga", 0.1667, 0.8333, 0.4869], ["Ga", 0.0, 0.0, 0.4869], ["Ga", 0.1667, 0.3333, 0.4869], ["Ga", 0.3333, 0.6667, 0.4869], ["Ga", 0.3333, 0.1667, 0.4869], ["Ga", 0.5, 0.5, 0.4869], ["Ga", 0.6667, 0.8333, 0.4869], ["Ga", 0.5, 0.0, 0.4869], ["Ga", 0.6667, 0.3333, 0.4869], ["Ga", 0.8333, 0.6667, 0.4869], ["Ga", 0.8333, 0.1667, 0.4869], ["N", 0.1667, 0.6667, 0.4732], ["N", 0.3333, 1.0, 0.4732], ["N", 0.1667, 0.1667, 0.4732], ["N", 0.3333, 0.5, 0.4732], ["N", 0.5, 0.8333, 0.4732], ["N", 0.5, 0.3333, 0.4732], ["N", 0.6667, 0.6667, 0.4732], ["N", 0.8333, 1.0, 0.4732], ["N", 0.6667, 0.1667, 0.4732], ["N", 0.8333, 0.5, 0.4732], ["N", 0.0, 0.8333, 0.4732], ["N", 1.0, 0.3333, 0.4732], ["Ga", 0.1667, 0.6667, 0.4316], ["Ga", 0.3333, 1.0, 0.4316], ["Ga", 0.1667, 0.1667, 0.4316], ["Ga", 0.3333, 0.5, 0.4316], ["Ga", 0.5, 0.8333, 0.4316], ["Ga", 0.5, 0.3333, 0.4316], ["Ga", 0.6667, 0.6667, 0.4316], ["Ga", 0.8333, 1.0, 0.4316], ["Ga", 0.6667, 0.1667, 0.4316], ["Ga", 0.8333, 0.5, 0.4316], ["Ga", 0.0, 0.8333, 0.4316], ["Ga", 1.0, 0.3333, 0.4316], ["N", 0.0, 0.5, 0.4179], ["N", 0.1667, 0.8333, 0.4179], ["N", 0.0, 0.0, 0.4179], ["N", 0.1667, 0.3333, 0.4179], ["N", 0.3333, 0.6667, 0.4179], ["N", 0.3333, 0.1667, 0.4179], ["N", 0.5, 0.5, 0.4179], ["N", 0.6667, 0.8333, 0.4179], ["N", 0.5, 0.0, 0.4179], ["N", 0.6667, 0.3333, 0.4179], ["N", 0.8333, 0.6667, 0.4179], ["N", 0.8333, 0.1667, 0.4179], ["Ga", 0.0, 0.5, 0.3763], ["Ga", 0.1667, 0.8333, 0.3763], ["Ga", 0.0, 0.0, 0.3763], ["Ga", 0.1667, 0.3333, 0.3763], ["Ga", 0.3333, 0.6667, 0.3763], ["Ga", 0.3333, 0.1667, 0.3763], ["Ga", 0.5, 0.5, 0.3763], ["Ga", 0.6667, 0.8333, 0.3763], ["Ga", 0.5, 0.0, 0.3763], ["Ga", 0.6667, 0.3333, 0.3763], ["Ga", 0.8333, 0.6667, 0.3763], ["Ga", 0.8333, 0.1667, 0.3763], ["N", 0.1667, 0.6667, 0.3626], ["N", 0.3333, 1.0, 0.3626], ["N", 0.1667, 0.1667, 0.3626], ["N", 0.3333, 0.5, 0.3626], ["N", 0.5, 0.8333, 0.3626], ["N", 0.5, 0.3333, 0.3626], ["N", 0.6667, 0.6667, 0.3626], ["N", 0.8333, 1.0, 0.3626], ["N", 0.6667, 0.1667, 0.3626], ["N", 0.8333, 0.5, 0.3626], ["N", 0.0, 0.8333, 0.3626], ["N", 1.0, 0.3333, 0.3626], ["H", 0.3333, 1.0, 0.3409], ["H", 0.1667, 0.1667, 0.3409], ["H", 0.3333, 0.5, 0.3409], ["H", 0.5, 0.8333, 0.3409], ["H", 0.6667, 0.6667, 0.3409], ["H", 0.6667, 0.1667, 0.3409], ["H", 0.8333, 0.5, 0.3409], ["H", 0.0, 0.8333, 0.3409], ["H", 1.0, 0.3333, 0.3409], ["Ga", 0.0026, 0.5002, 0.9971], ["Ga", 0.1641, 0.8328, 0.9991], ["Ga", 0.0006, 0.9997, 0.0031], ["Ga", 0.1628, 0.3337, 0.9982], ["Ga", 0.3352, 0.669, 0.9988], ["Ga", 0.3349, 0.1729, 0.0012], ["Ga", 0.5019, 0.5005, 0.0008], ["Ga", 0.6706, 0.838, 0.0026], ["Ga", 0.4978, 0.0005, 0.0017], ["Ga", 0.6657, 0.339, 0.0018], ["Ga", 0.8326, 0.6664, 0.9992], ["Ga", 0.8323, 0.1731, 0.0036], ["N", 0.1681, 0.6684, 0.0122], ["N", 0.3314, 0.0011, 0.0132], ["N", 0.1655, 0.1703, 0.014], ["N", 0.3322, 0.5003, 0.012], ["N", 0.5007, 0.8348, 0.014], ["N", 0.4993, 0.3347, 0.0154], ["N", 0.6676, 0.6694, 0.0138], ["N", 0.8358, 0.0056, 0.0146], ["N", 0.6617, 0.1684, 0.0148], ["N", 0.8375, 0.502, 0.0131], ["N", 0.9977, 0.8306, 0.0142], ["N", 0.0023, 0.3372, 0.0143], ["Ga", 0.1665, 0.6666, 0.0544], ["Ga", 0.3325, 0.9998, 0.0552], ["Ga", 0.1669, 0.1682, 0.0555], ["Ga", 0.3328, 0.4998, 0.0545], ["Ga", 0.4994, 0.833, 0.0557], ["Ga", 0.4999, 0.3333, 0.0562], ["Ga", 0.6672, 0.6665, 0.0555], ["Ga", 0.8339, 0.0008, 0.0563], ["Ga", 0.6656, 0.167, 0.0561], ["Ga", 0.8351, 0.5007, 0.0549], ["Ga", 0.9997, 0.832, 0.0556], ["Ga", 0.0017, 0.3352, 0.0554], ["N", 0.0, 0.5, 0.0689], ["N", 0.1667, 0.8333, 0.0689], ["N", 0.0, 0.0, 0.0689], ["N", 0.1667, 0.3333, 0.0689], ["N", 0.3333, 0.6667, 0.0689], ["N", 0.3333, 0.1667, 0.0689], ["N", 0.5, 0.5, 0.0689], ["N", 0.6667, 0.8333, 0.0689], ["N", 0.5, 0.0, 0.0689], ["N", 0.6667, 0.3333, 0.0689], ["N", 0.8333, 0.6667, 0.0689], ["N", 0.8333, 0.1667, 0.0689], ["Ga", 0.0, 0.5, 0.1106], ["Ga", 0.1667, 0.8333, 0.1106], ["Ga", 0.0, 0.0, 0.1106], ["Ga", 0.1667, 0.3333, 0.1106], ["Ga", 0.3333, 0.6667, 0.1106], ["Ga", 0.3333, 0.1667, 0.1106], ["Ga", 0.5, 0.5, 0.1106], ["Ga", 0.6667, 0.8333, 0.1106], ["Ga", 0.5, 0.0, 0.1106], ["Ga", 0.6667, 0.3333, 0.1106], ["Ga", 0.8333, 0.6667, 0.1106], ["Ga", 0.8333, 0.1667, 0.1106], ["N", 0.1667, 0.6667, 0.1242], ["N", 0.3333, 1.0, 0.1242], ["N", 0.1667, 0.1667, 0.1242], ["N", 0.3333, 0.5, 0.1242], ["N", 0.5, 0.8333, 0.1242], ["N", 0.5, 0.3333, 0.1242], ["N", 0.6667, 0.6667, 0.1242], ["N", 0.8333, 1.0, 0.1242], ["N", 0.6667, 0.1667, 0.1242], ["N", 0.8333, 0.5, 0.1242], ["N", 0.0, 0.8333, 0.1242], ["N", 1.0, 0.3333, 0.1242], ["Ga", 0.1667, 0.6667, 0.1659], ["Ga", 0.3333, 1.0, 0.1659], ["Ga", 0.1667, 0.1667, 0.1659], ["Ga", 0.3333, 0.5, 0.1659], ["Ga", 0.5, 0.8333, 0.1659], ["Ga", 0.5, 0.3333, 0.1659], ["Ga", 0.6667, 0.6667, 0.1659], ["Ga", 0.8333, 1.0, 0.1659], ["Ga", 0.6667, 0.1667, 0.1659], ["Ga", 0.8333, 0.5, 0.1659], ["Ga", 0.0, 0.8333, 0.1659], ["Ga", 1.0, 0.3333, 0.1659], ["N", 0.0, 0.5, 0.1795], ["N", 0.1667, 0.8333, 0.1795], ["N", 0.0, 0.0, 0.1795], ["N", 0.1667, 0.3333, 0.1795], ["N", 0.3333, 0.6667, 0.1795], ["N", 0.3333, 0.1667, 0.1795], ["N", 0.5, 0.5, 0.1795], ["N", 0.6667, 0.8333, 0.1795], ["N", 0.5, 0.0, 0.1795], ["N", 0.6667, 0.3333, 0.1795], ["N", 0.8333, 0.6667, 0.1795], ["N", 0.8333, 0.1667, 0.1795], ["Ga", 0.0, 0.5, 0.2212], ["Ga", 0.1667, 0.8333, 0.2212], ["Ga", 0.0, 0.0, 0.2212], ["Ga", 0.1667, 0.3333, 0.2212], ["Ga", 0.3333, 0.6667, 0.2212], ["Ga", 0.3333, 0.1667, 0.2212], ["Ga", 0.5, 0.5, 0.2212], ["Ga", 0.6667, 0.8333, 0.2212], ["Ga", 0.5, 0.0, 0.2212], ["Ga", 0.6667, 0.3333, 0.2212], ["Ga", 0.8333, 0.6667, 0.2212], ["Ga", 0.8333, 0.1667, 0.2212], ["N", 0.1667, 0.6667, 0.2349], ["N", 0.3333, 1.0, 0.2349], ["N", 0.1667, 0.1667, 0.2349], ["N", 0.3333, 0.5, 0.2349], ["N", 0.5, 0.8333, 0.2349], ["N", 0.5, 0.3333, 0.2349], ["N", 0.6667, 0.6667, 0.2349], ["N", 0.8333, 1.0, 0.2349], ["N", 0.6667, 0.1667, 0.2349], ["N", 0.8333, 0.5, 0.2349], ["N", 0.0, 0.8333, 0.2349], ["N", 1.0, 0.3333, 0.2349], ["H", 0.3333, 1.0, 0.2566], ["H", 0.1667, 0.1667, 0.2566], ["H", 0.3333, 0.5, 0.2566], ["H", 0.5, 0.8333, 0.2566], ["H", 0.6667, 0.6667, 0.2566], ["H", 0.6667, 0.1667, 0.2566], ["H", 0.8333, 0.5, 0.2566], ["H", 0.0, 0.8333, 0.2566], ["H", 1.0, 0.3333, 0.2566], ["O", 0.1816, 0.2965, 0.6326], ["Al", 0.5395, 0.6595, 0.6588], ["La", 0.887, 0.3183, 0.8313], ["O", 0.4924, 0.0176, 0.6373], ["O", 0.5765, 0.0713, 0.8261], ["O", 0.1538, 0.612, 0.6863], ["O", 0.1601, 0.2163, 0.7406], ["O", 0.8166, 0.3829, 0.7894], ["O", 0.264, 0.4872, 0.8789], ["O", 0.2327, 0.0231, 0.7429], ["O", 0.4762, 0.5008, 0.6378], ["La", 0.6137, 0.4619, 0.8697], ["O", 0.1646, 0.0154, 0.9139], ["La", 0.3395, 0.826, 0.6699], ["O", 0.3625, 0.252, 0.7798], ["O", 0.678, 0.1898, 0.9148], ["O", 0.9277, 0.1282, 0.9266], ["O", 0.6945, 0.1253, 0.6993], ["O", 0.8487, 0.912, 0.8264], ["La", 0.3438, 0.367, 0.9291], ["Al", 0.4964, 0.1713, 0.6496], ["O", 0.343, 0.042, 0.8645], ["O", 0.1545, 0.8535, 0.9602], ["O", 0.0661, 0.3524, 0.6706], ["Al", 0.8029, 0.3546, 0.9006], ["La", 0.8531, 0.6143, 0.7864], ["O", 0.4792, 0.7359, 0.6839], ["La", 0.9584, 0.0628, 0.8802], ["O", 0.5278, 0.0079, 0.9607], ["La", 0.7901, 0.2173, 0.7547], ["O", 0.3065, 0.1712, 0.9624], ["O", 0.1409, 0.7282, 0.8976], ["O", 0.407, 0.4861, 0.7399], ["La", 0.1592, 0.803, 0.8484], ["O", 0.0967, 0.6859, 0.7636], ["O", 0.8414, 0.1256, 0.7964], ["Al", 0.1362, 0.5187, 0.6542], ["La", 0.5609, 0.0282, 0.8776], ["O", 0.7701, 0.0736, 0.8627], ["O", 0.9899, 0.4915, 0.6351], ["O", 0.8037, 0.51, 0.6887], ["O", 0.9685, 0.3769, 0.9091], ["O", 0.0851, 0.5625, 0.8433], ["O", 0.3207, 0.3363, 0.6862], ["Al", 0.9594, 0.0741, 0.8094], ["O", 0.1433, 0.3323, 0.9579], ["O", 0.9754, 0.845, 0.87], ["O", 0.6427, 0.6106, 0.783], ["O", 0.4097, 0.3525, 0.8397], ["La", 0.6195, 0.7117, 0.7386], ["O", 0.5839, 0.5671, 0.9134], ["Al", 0.5296, 0.0832, 0.7124], ["O", 0.5163, 0.476, 0.9628], ["La", 0.6137, 0.8907, 0.8176], ["La", 0.1934, 0.5908, 0.9198], ["O", 0.6331, 0.8047, 0.6359], ["O", 0.2638, 0.944, 0.8062], ["O", 0.86, 0.1532, 0.6381], ["La", 0.317, 0.8671, 0.7641], ["O", 0.9968, 0.9799, 0.963], ["O", 0.7381, 0.3322, 0.8652], ["Al", 0.2949, 0.1282, 0.8892], ["La", 0.4143, 0.2801, 0.7256], ["Al", 0.1988, 0.1235, 0.7676], ["O", 0.2068, 0.2208, 0.8806], ["La", 0.177, 0.4, 0.7154], ["O", 0.5416, 0.825, 0.9116], ["O", 0.3722, 0.7019, 0.9597], ["O", 0.7743, 0.4914, 0.9129], ["O", 0.6556, 0.3099, 0.6371], ["O", 0.6881, 0.8787, 0.963], ["O", 0.7703, 0.9377, 0.7269], ["O", 0.6724, 0.6757, 0.6828], ["O", 0.041, 0.0283, 0.7838], ["O", 0.2934, 0.6281, 0.6361], ["Al", 0.8513, 0.9681, 0.944], ["O", 0.4501, 0.2728, 0.9023], ["Al", 0.3388, 0.3348, 0.65], ["La", 0.999, 0.6265, 0.7201], ["O", 0.9488, 0.3869, 0.725], ["Al", 0.827, 0.7737, 0.8478], ["Al", 0.974, 0.298, 0.9431], ["O", 0.0245, 0.4875, 0.9586], ["Al", 0.1696, 0.0146, 0.9506], ["O", 0.2637, 0.4735, 0.8246], ["Al", 0.025, 0.1815, 0.6532], ["Al", 0.2423, 0.3407, 0.8514], ["La", 0.7317, 0.9568, 0.6778], ["Al", 0.526, 0.8505, 0.9482], ["O", 0.1673, 0.8531, 0.6363], ["O", 0.4735, 0.1615, 0.6864], ["O", 0.8556, 0.7193, 0.7406], ["La", 0.9677, 0.7482, 0.9193], ["O", 0.3639, 0.1996, 0.6354], ["La", 0.9908, 0.9629, 0.7246], ["O", 0.8124, 0.8535, 0.9149], ["O", 0.6517, 0.3316, 0.9618], ["O", 0.4031, 0.9088, 0.7161], ["La", 0.4143, 0.4812, 0.7913], ["Al", 0.6591, 0.1825, 0.951], ["Al", 0.6392, 0.7404, 0.9019], ["O", 0.4996, 0.7922, 0.7765], ["O", 0.3758, 0.7704, 0.8483], ["Al", 0.0221, 0.8613, 0.6479], ["O", 0.819, 0.2061, 0.9652], ["O", 0.8616, 0.7031, 0.6366], ["La", 0.4324, 0.1559, 0.8184], ["O", 0.975, 0.09, 0.6858], ["O", 0.9789, 0.8066, 0.6838], ["O", 0.0139, 0.0092, 0.6356], ["O", 0.0647, 0.2069, 0.8351], ["O", 0.8115, 0.6195, 0.8349], ["Al", 0.2555, 0.5882, 0.8491], ["La", 0.83, 0.3316, 0.672], ["Al", 0.8103, 0.6539, 0.6731], ["O", 0.8119, 0.6444, 0.9603], ["O", 0.5596, 0.1736, 0.7446], ["O", 0.6649, 0.7225, 0.8653], ["Al", 0.6694, 0.4973, 0.9434]]}, "structure_after_r2scan": {"lattice_angstrom": [[9.567, 5.524, 0.0], [-9.567, 5.524, 0.0], [0.0, 0.0, 46.96]], "sites_fractional": [["Ga", 0.9977, 0.4982, 0.5968], ["Ga", 0.1693, 0.8337, 0.5973], ["Ga", 0.0002, 0.999, 0.5961], ["Ga", 0.1684, 0.3285, 0.5944], ["Ga", 0.3272, 0.6594, 0.5975], ["Ga", 0.3333, 0.1653, 0.5957], ["Ga", 0.5002, 0.4998, 0.597], ["Ga", 0.6633, 0.8283, 0.5977], ["Ga", 0.5007, 0.9981, 0.5978], ["Ga", 0.667, 0.3298, 0.5984], ["Ga", 0.8345, 0.6661, 0.5977], ["Ga", 0.8358, 0.1623, 0.5991], ["N", 0.1647, 0.6657, 0.5835], ["N", 0.3355, 0.0001, 0.5834], ["N", 0.167, 0.1613, 0.5818], ["N", 0.3341, 0.4979, 0.583], ["N", 0.4953, 0.8289, 0.5845], ["N", 0.5022, 0.3342, 0.5838], ["N", 0.667, 0.6635, 0.584], ["N", 0.8307, 0.9951, 0.584], ["N", 0.6703, 0.1641, 0.5845], ["N", 0.8302, 0.4976, 0.5843], ["N", 0.0006, 0.8317, 0.5835], ["N", 0.0004, 0.3302, 0.5839], ["Ga", 0.1666, 0.6669, 0.5422], ["Ga", 0.3336, 0.9998, 0.5421], ["Ga", 0.1667, 0.1655, 0.5411], ["Ga", 0.3339, 0.5004, 0.5417], ["Ga", 0.4992, 0.8329, 0.5427], ["Ga", 0.5009, 0.334, 0.5423], ["Ga", 0.667, 0.6663, 0.5424], ["Ga", 0.8327, 0.9996, 0.5424], ["Ga", 0.6675, 0.1663, 0.5428], ["Ga", 0.8325, 0.4997, 0.5425], ["Ga", 0.0002, 0.8331, 0.5422], ["Ga", 0.9993, 0.3326, 0.5423], ["N", 0.0, 0.5, 0.5285], ["N", 0.1667, 0.8333, 0.5285], ["N", 0.0, 0.0, 0.5285], ["N", 0.1667, 0.3333, 0.5285], ["N", 0.3333, 0.6667, 0.5285], ["N", 0.3333, 0.1667, 0.5285], ["N", 0.5, 0.5, 0.5285], ["N", 0.6667, 0.8333, 0.5285], ["N", 0.5, 0.0, 0.5285], ["N", 0.6667, 0.3333, 0.5285], ["N", 0.8333, 0.6667, 0.5285], ["N", 0.8333, 0.1667, 0.5285], ["Ga", 0.0, 0.5, 0.4869], ["Ga", 0.1667, 0.8333, 0.4869], ["Ga", 0.0, 0.0, 0.4869], ["Ga", 0.1667, 0.3333, 0.4869], ["Ga", 0.3333, 0.6667, 0.4869], ["Ga", 0.3333, 0.1667, 0.4869], ["Ga", 0.5, 0.5, 0.4869], ["Ga", 0.6667, 0.8333, 0.4869], ["Ga", 0.5, 0.0, 0.4869], ["Ga", 0.6667, 0.3333, 0.4869], ["Ga", 0.8333, 0.6667, 0.4869], ["Ga", 0.8333, 0.1667, 0.4869], ["N", 0.1667, 0.6667, 0.4732], ["N", 0.3333, 1.0, 0.4732], ["N", 0.1667, 0.1667, 0.4732], ["N", 0.3333, 0.5, 0.4732], ["N", 0.5, 0.8333, 0.4732], ["N", 0.5, 0.3333, 0.4732], ["N", 0.6667, 0.6667, 0.4732], ["N", 0.8333, 1.0, 0.4732], ["N", 0.6667, 0.1667, 0.4732], ["N", 0.8333, 0.5, 0.4732], ["N", 0.0, 0.8333, 0.4732], ["N", 1.0, 0.3333, 0.4732], ["Ga", 0.1667, 0.6667, 0.4316], ["Ga", 0.3333, 1.0, 0.4316], ["Ga", 0.1667, 0.1667, 0.4316], ["Ga", 0.3333, 0.5, 0.4316], ["Ga", 0.5, 0.8333, 0.4316], ["Ga", 0.5, 0.3333, 0.4316], ["Ga", 0.6667, 0.6667, 0.4316], ["Ga", 0.8333, 1.0, 0.4316], ["Ga", 0.6667, 0.1667, 0.4316], ["Ga", 0.8333, 0.5, 0.4316], ["Ga", 0.0, 0.8333, 0.4316], ["Ga", 1.0, 0.3333, 0.4316], ["N", 0.0, 0.5, 0.4179], ["N", 0.1667, 0.8333, 0.4179], ["N", 0.0, 0.0, 0.4179], ["N", 0.1667, 0.3333, 0.4179], ["N", 0.3333, 0.6667, 0.4179], ["N", 0.3333, 0.1667, 0.4179], ["N", 0.5, 0.5, 0.4179], ["N", 0.6667, 0.8333, 0.4179], ["N", 0.5, 0.0, 0.4179], ["N", 0.6667, 0.3333, 0.4179], ["N", 0.8333, 0.6667, 0.4179], ["N", 0.8333, 0.1667, 0.4179], ["Ga", 0.0, 0.5, 0.3763], ["Ga", 0.1667, 0.8333, 0.3763], ["Ga", 0.0, 0.0, 0.3763], ["Ga", 0.1667, 0.3333, 0.3763], ["Ga", 0.3333, 0.6667, 0.3763], ["Ga", 0.3333, 0.1667, 0.3763], ["Ga", 0.5, 0.5, 0.3763], ["Ga", 0.6667, 0.8333, 0.3763], ["Ga", 0.5, 0.0, 0.3763], ["Ga", 0.6667, 0.3333, 0.3763], ["Ga", 0.8333, 0.6667, 0.3763], ["Ga", 0.8333, 0.1667, 0.3763], ["N", 0.1667, 0.6667, 0.3626], ["N", 0.3333, 1.0, 0.3626], ["N", 0.1667, 0.1667, 0.3626], ["N", 0.3333, 0.5, 0.3626], ["N", 0.5, 0.8333, 0.3626], ["N", 0.5, 0.3333, 0.3626], ["N", 0.6667, 0.6667, 0.3626], ["N", 0.8333, 1.0, 0.3626], ["N", 0.6667, 0.1667, 0.3626], ["N", 0.8333, 0.5, 0.3626], ["N", 0.0, 0.8333, 0.3626], ["N", 1.0, 0.3333, 0.3626], ["H", 0.3333, 1.0, 0.3409], ["H", 0.1667, 0.1667, 0.3409], ["H", 0.3333, 0.5, 0.3409], ["H", 0.5, 0.8333, 0.3409], ["H", 0.6667, 0.6667, 0.3409], ["H", 0.6667, 0.1667, 0.3409], ["H", 0.8333, 0.5, 0.3409], ["H", 0.0, 0.8333, 0.3409], ["H", 1.0, 0.3333, 0.3409], ["Ga", 0.0028, 0.5009, 0.9971], ["Ga", 0.1645, 0.8338, 0.999], ["Ga", 0.0013, 0.0005, 0.0028], ["Ga", 0.1632, 0.3345, 0.9979], ["Ga", 0.336, 0.67, 0.9986], ["Ga", 0.3354, 0.1742, 0.0009], ["Ga", 0.5019, 0.5011, 0.0003], ["Ga", 0.6715, 0.8392, 0.0023], ["Ga", 0.4983, 0.0015, 0.0015], ["Ga", 0.6661, 0.3399, 0.0014], ["Ga", 0.8328, 0.6669, 0.9988], ["Ga", 0.8325, 0.1742, 0.0032], ["N", 0.169, 0.6696, 0.0122], ["N", 0.3322, 0.0022, 0.0132], ["N", 0.1658, 0.171, 0.0141], ["N", 0.3327, 0.5012, 0.012], ["N", 0.5017, 0.8362, 0.014], ["N", 0.5, 0.3358, 0.0153], ["N", 0.6678, 0.6704, 0.0137], ["N", 0.8367, 0.0069, 0.0145], ["N", 0.6623, 0.1694, 0.0147], ["N", 0.8376, 0.5027, 0.0131], ["N", 0.9978, 0.8313, 0.0142], ["N", 0.0026, 0.3378, 0.0143], ["Ga", 0.1666, 0.6667, 0.0542], ["Ga", 0.3327, 0.0001, 0.055], ["Ga", 0.1668, 0.1683, 0.0553], ["Ga", 0.3328, 0.4998, 0.0543], ["Ga", 0.4995, 0.8332, 0.0555], ["Ga", 0.4999, 0.3334, 0.056], ["Ga", 0.6672, 0.6666, 0.0552], ["Ga", 0.8341, 0.0011, 0.056], ["Ga", 0.6655, 0.1672, 0.0559], ["Ga", 0.835, 0.5008, 0.0547], ["Ga", 0.9995, 0.8319, 0.0554], ["Ga", 0.0018, 0.3352, 0.0552], ["N", 0.0, 0.5, 0.0689], ["N", 0.1667, 0.8333, 0.0689], ["N", 0.0, 0.0, 0.0689], ["N", 0.1667, 0.3333, 0.0689], ["N", 0.3333, 0.6667, 0.0689], ["N", 0.3333, 0.1667, 0.0689], ["N", 0.5, 0.5, 0.0689], ["N", 0.6667, 0.8333, 0.0689], ["N", 0.5, 0.0, 0.0689], ["N", 0.6667, 0.3333, 0.0689], ["N", 0.8333, 0.6667, 0.0689], ["N", 0.8333, 0.1667, 0.0689], ["Ga", 0.0, 0.5, 0.1106], ["Ga", 0.1667, 0.8333, 0.1106], ["Ga", 0.0, 0.0, 0.1106], ["Ga", 0.1667, 0.3333, 0.1106], ["Ga", 0.3333, 0.6667, 0.1106], ["Ga", 0.3333, 0.1667, 0.1106], ["Ga", 0.5, 0.5, 0.1106], ["Ga", 0.6667, 0.8333, 0.1106], ["Ga", 0.5, 0.0, 0.1106], ["Ga", 0.6667, 0.3333, 0.1106], ["Ga", 0.8333, 0.6667, 0.1106], ["Ga", 0.8333, 0.1667, 0.1106], ["N", 0.1667, 0.6667, 0.1242], ["N", 0.3333, 1.0, 0.1242], ["N", 0.1667, 0.1667, 0.1242], ["N", 0.3333, 0.5, 0.1242], ["N", 0.5, 0.8333, 0.1242], ["N", 0.5, 0.3333, 0.1242], ["N", 0.6667, 0.6667, 0.1242], ["N", 0.8333, 1.0, 0.1242], ["N", 0.6667, 0.1667, 0.1242], ["N", 0.8333, 0.5, 0.1242], ["N", 0.0, 0.8333, 0.1242], ["N", 1.0, 0.3333, 0.1242], ["Ga", 0.1667, 0.6667, 0.1659], ["Ga", 0.3333, 1.0, 0.1659], ["Ga", 0.1667, 0.1667, 0.1659], ["Ga", 0.3333, 0.5, 0.1659], ["Ga", 0.5, 0.8333, 0.1659], ["Ga", 0.5, 0.3333, 0.1659], ["Ga", 0.6667, 0.6667, 0.1659], ["Ga", 0.8333, 1.0, 0.1659], ["Ga", 0.6667, 0.1667, 0.1659], ["Ga", 0.8333, 0.5, 0.1659], ["Ga", 0.0, 0.8333, 0.1659], ["Ga", 1.0, 0.3333, 0.1659], ["N", 0.0, 0.5, 0.1795], ["N", 0.1667, 0.8333, 0.1795], ["N", 0.0, 0.0, 0.1795], ["N", 0.1667, 0.3333, 0.1795], ["N", 0.3333, 0.6667, 0.1795], ["N", 0.3333, 0.1667, 0.1795], ["N", 0.5, 0.5, 0.1795], ["N", 0.6667, 0.8333, 0.1795], ["N", 0.5, 0.0, 0.1795], ["N", 0.6667, 0.3333, 0.1795], ["N", 0.8333, 0.6667, 0.1795], ["N", 0.8333, 0.1667, 0.1795], ["Ga", 0.0, 0.5, 0.2212], ["Ga", 0.1667, 0.8333, 0.2212], ["Ga", 0.0, 0.0, 0.2212], ["Ga", 0.1667, 0.3333, 0.2212], ["Ga", 0.3333, 0.6667, 0.2212], ["Ga", 0.3333, 0.1667, 0.2212], ["Ga", 0.5, 0.5, 0.2212], ["Ga", 0.6667, 0.8333, 0.2212], ["Ga", 0.5, 0.0, 0.2212], ["Ga", 0.6667, 0.3333, 0.2212], ["Ga", 0.8333, 0.6667, 0.2212], ["Ga", 0.8333, 0.1667, 0.2212], ["N", 0.1667, 0.6667, 0.2349], ["N", 0.3333, 1.0, 0.2349], ["N", 0.1667, 0.1667, 0.2349], ["N", 0.3333, 0.5, 0.2349], ["N", 0.5, 0.8333, 0.2349], ["N", 0.5, 0.3333, 0.2349], ["N", 0.6667, 0.6667, 0.2349], ["N", 0.8333, 1.0, 0.2349], ["N", 0.6667, 0.1667, 0.2349], ["N", 0.8333, 0.5, 0.2349], ["N", 0.0, 0.8333, 0.2349], ["N", 1.0, 0.3333, 0.2349], ["H", 0.3333, 1.0, 0.2566], ["H", 0.1667, 0.1667, 0.2566], ["H", 0.3333, 0.5, 0.2566], ["H", 0.5, 0.8333, 0.2566], ["H", 0.6667, 0.6667, 0.2566], ["H", 0.6667, 0.1667, 0.2566], ["H", 0.8333, 0.5, 0.2566], ["H", 0.0, 0.8333, 0.2566], ["H", 1.0, 0.3333, 0.2566], ["O", 0.1825, 0.2922, 0.6325], ["Al", 0.5417, 0.6552, 0.6588], ["La", 0.8909, 0.3153, 0.8322], ["O", 0.4888, 0.0109, 0.637], ["O", 0.5816, 0.0599, 0.8249], ["O", 0.1544, 0.6093, 0.6865], ["O", 0.1591, 0.2049, 0.7425], ["O", 0.8053, 0.3749, 0.7906], ["O", 0.2705, 0.4878, 0.8804], ["O", 0.2296, 0.011, 0.7433], ["O", 0.4756, 0.4962, 0.6378], ["La", 0.6171, 0.4655, 0.8695], ["O", 0.1686, 0.0167, 0.9137], ["La", 0.3414, 0.8217, 0.6708], ["O", 0.3621, 0.2417, 0.7803], ["O", 0.6773, 0.1896, 0.9144], ["O", 0.9315, 0.1315, 0.9268], ["O", 0.6877, 0.1135, 0.6983], ["O", 0.8484, 0.9161, 0.8277], ["La", 0.343, 0.3708, 0.9279], ["Al", 0.4939, 0.1637, 0.65], ["O", 0.3548, 0.0458, 0.8653], ["O", 0.1553, 0.8553, 0.9604], ["O", 0.0666, 0.35, 0.6701], ["Al", 0.8015, 0.354, 0.9002], ["La", 0.849, 0.6088, 0.7867], ["O", 0.4832, 0.7331, 0.6836], ["La", 0.9668, 0.0667, 0.8802], ["O", 0.5281, 0.009, 0.9607], ["La", 0.7856, 0.2131, 0.7564], ["O", 0.3063, 0.1727, 0.9626], ["O", 0.1465, 0.7335, 0.8985], ["O", 0.4008, 0.4763, 0.7393], ["La", 0.1651, 0.8067, 0.849], ["O", 0.0904, 0.6784, 0.765], ["O", 0.8553, 0.1336, 0.7959], ["Al", 0.1351, 0.517, 0.6545], ["La", 0.5702, 0.0271, 0.8765], ["O", 0.7914, 0.1003, 0.8633], ["O", 0.9887, 0.4889, 0.6353], ["O", 0.8066, 0.5056, 0.6886], ["O", 0.9677, 0.3787, 0.9091], ["O", 0.0939, 0.568, 0.845], ["O", 0.3173, 0.3261, 0.6862], ["Al", 0.9635, 0.0733, 0.8096], ["O", 0.1439, 0.3349, 0.958], ["O", 0.9789, 0.846, 0.8702], ["O", 0.6346, 0.6022, 0.7828], ["O", 0.4149, 0.3519, 0.8397], ["La", 0.6154, 0.6999, 0.7377], ["O", 0.5889, 0.5712, 0.9135], ["Al", 0.5262, 0.0732, 0.7127], ["O", 0.5154, 0.4774, 0.9625], ["La", 0.6043, 0.8694, 0.8172], ["La", 0.1927, 0.5909, 0.9201], ["O", 0.6352, 0.7996, 0.6357], ["O", 0.2706, 0.9505, 0.8064], ["O", 0.8621, 0.1505, 0.6381], ["La", 0.314, 0.8574, 0.7654], ["O", 0.9979, 0.981, 0.9628], ["O", 0.7364, 0.3337, 0.8648], ["Al", 0.3035, 0.1307, 0.8898], ["La", 0.4056, 0.2649, 0.726], ["Al", 0.1982, 0.1079, 0.7693], ["O", 0.2145, 0.2225, 0.8808], ["La", 0.1695, 0.3831, 0.7156], ["O", 0.546, 0.8287, 0.9116], ["O", 0.375, 0.7038, 0.9597], ["O", 0.7754, 0.4918, 0.9127], ["O", 0.6534, 0.3032, 0.6375], ["O", 0.6904, 0.8826, 0.9629], ["O", 0.7678, 0.9278, 0.7268], ["O", 0.6727, 0.6685, 0.6825], ["O", 0.0381, 0.0145, 0.7848], ["O", 0.2917, 0.6246, 0.6361], ["Al", 0.8536, 0.9709, 0.9437], ["O", 0.4538, 0.2766, 0.9039], ["Al", 0.3389, 0.3299, 0.6502], ["La", 0.9989, 0.6199, 0.7207], ["O", 0.9453, 0.3788, 0.725], ["Al", 0.8304, 0.777, 0.8482], ["Al", 0.9738, 0.2995, 0.9429], ["O", 0.0236, 0.4878, 0.9588], ["Al", 0.1716, 0.0163, 0.9503], ["O", 0.2693, 0.4756, 0.8259], ["Al", 0.0268, 0.1788, 0.6535], ["Al", 0.249, 0.3399, 0.8513], ["La", 0.7361, 0.9514, 0.6781], ["Al", 0.528, 0.8532, 0.948], ["O", 0.1677, 0.8502, 0.6365], ["O", 0.4662, 0.148, 0.6866], ["O", 0.8511, 0.7095, 0.7405], ["La", 0.9689, 0.7494, 0.9193], ["O", 0.3637, 0.1949, 0.6354], ["La", 0.9883, 0.9556, 0.726], ["O", 0.8148, 0.8565, 0.9148], ["O", 0.6512, 0.3324, 0.9617], ["O", 0.3996, 0.8993, 0.7171], ["La", 0.4059, 0.4705, 0.7904], ["Al", 0.6584, 0.1836, 0.9505], ["Al", 0.6422, 0.7431, 0.9019], ["O", 0.4894, 0.775, 0.7769], ["O", 0.3854, 0.7707, 0.8492], ["Al", 0.0228, 0.8585, 0.6483], ["O", 0.8184, 0.2072, 0.965], ["O", 0.8628, 0.7004, 0.6367], ["La", 0.4476, 0.1597, 0.8185], ["O", 0.9809, 0.0915, 0.6865], ["O", 0.9784, 0.8032, 0.684], ["O", 0.0134, 0.0059, 0.636], ["O", 0.0749, 0.2064, 0.8348], ["O", 0.814, 0.6237, 0.8348], ["Al", 0.262, 0.5895, 0.8505], ["La", 0.8296, 0.3241, 0.6728], ["Al", 0.8123, 0.6494, 0.6732], ["O", 0.8107, 0.6438, 0.9602], ["O", 0.5558, 0.1642, 0.7447], ["O", 0.6674, 0.7265, 0.8653], ["Al", 0.6681, 0.4981, 0.9427]]}, "definitions": "The barrier for holes is the channel's valence edge less the insulator's, and that for electrons is the insulator's conduction edge less the channel's. By our own rule, the glass's valence edge passes over one filled level for every 20 anions, which in oxides usually puts it 0.2 to 0.7 eV under the highest, and with nitrogen can put it further. Its conduction edge passes over up to as many empty levels that are spread over fewer than ten atoms.", "run_times": ["r²SCAN and HSE06 on the channel's crystal (4 atoms): 11 s on 16 vCPUs (Intel Xeon).", "melt, quench and vibrations of the glass with PET-MAD, 6 runs (105 atoms): 854 to 948 s each on 4 vCPUs (Intel Xeon).", "r²SCAN relaxation of the glass in the DFT code, 6 runs (105 atoms): 147 to 746 s each on 16 vCPUs (AMD EPYC, Intel Xeon).", "levels of the glass in the DFT code, once with HSE06 and twice with dielectric-dependent PBE0, 6 runs (105 atoms): 318 to 396 s each on 16 vCPUs (AMD EPYC, Intel Xeon).", "melt and quench of the insulator on the channel with PET-MAD, 10 runs (287 atoms): 740 to 1,982 s each on 16 vCPUs (AMD EPYC, Intel Xeon).", "r²SCAN relaxation of the stack in the DFT code, 10 runs (377 atoms): 359 to 1,280 s each on 16 vCPUs (AMD EPYC, Intel Xeon)."]}